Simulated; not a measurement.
{"formula": "Sr2Sb2O2Se3", "space_group": "C2/m", "property": "point defect", "of": {"defect": "N on Se's site", "site": ["Se", "4i", 0.3686, 0, 0.2966]}, "method": {"name": "DD-RSH-CAM supercell at one k-point, with the atoms held where r²SCAN left them after a search in PBEsol, and corrected for its size", "program": "VASP 6.6.1, with our DFT code for the band gap and the permittivities, and pydefect 0.10.1 for the correction", "known_error": "Four deep acceptors' levels were 0.4 to 1.2 eV deeper than measured."}, "notes": ["Only the nearest neighbours are listed, so longer bonds may be left out.", "The remaining notes are on the crystal's structure and ground state.", "A measured crystal that otherwise matches it is reported with a distortion to a lower symmetry, which the calculated one lacks."], "caution": "Some of these results are doubtful; see the notes after them.", "structure": {"cell": {"a": 13.393, "b": 4.036, "c": 9.559, "beta": 123.41}, "sites": [["Sr", "4i", 0.1022, 0, 0.3938], ["Sb", "4i", 0.3082, 0, 0.8553], ["O", "4i", 0.3137, 0, 0.6547], ["Se", "2a", 0, 0, 0], ["Se", "4i", 0.3686, 0, 0.2966]], "relaxed_in": "r²SCAN", "starting_structure": "a measured one from the Crystallography Open Database"}, "values": {"host_band_gap_eV": 1.23, "stable_charges": [0, -1], "transition_levels": [{"charges": "0/-1", "above_valence_band_eV": 0.0, "below_conduction_band_eV": 1.23, "kind": "shallow acceptor"}]}, "ground_state": {"method": "r²SCAN", "program": "our DFT code", "energy_above_hull_meV_per_atom": 0, "magnetic_order": "none"}, "notes_on_the_results": {"notes": ["By its imaginary polar vibration the perfect crystal would distort at 0 K, and these numbers are for the undistorted form.", "Charges from +1 to −1 were calculated, in a supercell of 54 atoms whose images lie 10.1 Å apart. There, at one mean-value k-point, away from Γ, VASP relaxed eleven defect structures with PBEsol, and then, with r²SCAN, the best at each charge that the defect held. A relaxation stops, often at its first step in the second functional, once it is predicted to gain under 4 meV more in the first or 8 meV in the second, and that gain is counted. One that runs out of steps may have up to 50 meV left. The size correction (after Kumagai and Oba) uses a static permittivity taken as 9 to over 200 by axis. In our DFT code's perturbation theory with r²SCAN a polar vibration is imaginary, at 20i cm⁻¹, so the crystal has no static permittivity of its own, and that vibration is taken as real and very soft. Of two sites it is on the one that is lowest at a charge of −1, by 0.11 eV in PBEsol. Its other charges were started only there, and on another site its levels may differ.", "VASP then ran DD-RSH-CAM on two of the defect's structures and on the perfect cell, with the atoms held. Those are the states that were stable in r²SCAN or might become so, and the hybrid hasn't tested any other charge. The valence-band top is the perfect cell's highest level, moved by r²SCAN's step from its k-point to the true top, and the gap of 1.2 eV is DD-RSH-CAM's by our DFT code. These values leave out spin–orbit coupling, which narrows the ground state's gap by 0.06 eV. DD-RSH-CAM's share of exact exchange falls from 100% at short range to 10% at long range, which is the inverse of the crystal's electronic permittivity, and is half way between at 0.4 Å.", "As the Fermi level rises through the gap, the defect's charge goes from 0 to −1. (0/−1) is shallow: no deeper state of its hole was found, and a hydrogen-like model with a calculated band mass of 0.37 free-electron masses binds it by under 0.01 eV. No positive state was found to be stable in the gap.", "Counting from the valence-band top, the study from r²SCAN's energies, in HSE06's gap of 1.2 eV, has (0/−1) shallow, under 0.01 eV from the valence-band top by a hydrogen-like model.", "At a charge of −1, it has 2 Sb at 2.03 Å, 2 O at 2.99 Å and 2 Sr at 3.47 Å, where Se had 2 Sb at 2.83 Å, 4 Sr at 3.39 to 3.42 Å and 2 O at 3.39 Å (of which 2 Sr are now 3.84 Å away), and lies 0.5 Å off the site.", "In DD-RSH-CAM some of the charge is in a band at a charge of 0, so that state is left out.", "These further numbers aren't settled. A state at a charge of 0 isn't counted, since some of the charge is in a band. If it is counted, then by DD-RSH-CAM's own states, at 0 and −1, (0/−1) lies 0.16 eV inside the valence band. The energy of so spread a hole depends on the cell. At its one k-point, the perfect crystal's highest filled level lies 0.34 eV below the valence-band top, and the hole gains up to 0.17 eV by exchange with itself.", "A shallow level's depth isn't the hybrid's own, since the model takes its mass and permittivity from the study in r²SCAN. In our tests on nine oxides of Zn, Cd or main-group metals, DD-RSH-CAM's gap was always wider than the measured one, by 0.7 eV on average. So this gap may be too wide, and levels may lie nearer one edge or both than is given.", "The remaining notes are on the crystal's structure and ground state.", "The crystal's relaxation began in space group P2_1/c with 18 atoms in the primitive cell, and ended within 0.03 Å of the higher symmetry of space group C2/m.", "Without spin–orbit coupling, a narrow gap in r²SCAN of a compound of Sb, Te, Hg or Tl can be too wide as well as too narrow."]}, "run_times": {"this_property": ["Our DFT code, r²SCAN DFPT permittivity and Born charges with their ground state (9 atoms, 108 k-points, 375-point k-mesh for the density and further k-points of its own for the field's response): 4.2 min on 16 vCPUs (AMD EPYC).", "Our DFT code, RPA@r²SCAN dielectric matrix at one q-point with its ground state (9 atoms, 3 k-points, 900 empty bands, 150 eV screening cutoff): 20 s on 16 vCPUs (Intel Xeon).", "Our DFT code, DD-RSH-CAM single point (9 atoms, 81 k-points): 1.9 min on 16 vCPUs (Intel Xeon).", "Our DFT code, DD-RSH-CAM's screened stand-in single point with band energies (9 atoms, 81 k-points, bands at 6 k-points): 3.9 min on 16 vCPUs (Intel Xeon).", "Our DFT code, r²SCAN single point (9 atoms, 48 k-points): 10 s on 4 vCPUs (Intel Xeon).", "Our DFT code, HSE06 single point with band energies (9 atoms, 81 k-points, bands at 6 k-points): 98 s on 16 vCPUs (AMD EPYC).", "Our DFT code, r²SCAN single point with band energies (9 atoms, 108 k-points, bands at 4 k-points): 15 s on 4 vCPUs (Intel Xeon).", "Our DFT code, r²SCAN DFPT Γ-point phonons, permittivity and Born charges with their ground state (9 atoms, 108 k-points, 375-point k-mesh for the density and further k-points of its own for the field's response): 1.9 min on 16 vCPUs (AMD EPYC).", "Our DFT code, r²SCAN DFPT Γ-point phonons with their ground state (9 atoms, 432 k-points): 68 s on 16 vCPUs (AMD EPYC).", "pydefect, finite-size charge corrections, 11 runs: 2 to 5 s each on 4 vCPUs, summing to 33 s.", "Its runs, timed or not, include those on the perfect crystal, and the semilocal search for the defect's structures."]}}